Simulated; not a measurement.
{"formula": "MnRh2Ir5", "space_group": "I4/mmm", "property": "relaxed structure and formation energy", "method": {"name": "r²SCAN", "program": "dft", "known_error": "On magnetic metals in our tests, it missed measured formation enthalpies by 0.08 eV per atom and volumes by 2% on average. Its competing phases and elements may have used any of our builds. Put on one zero, their energies agreed within 0.13 meV per atom in nine of ten, but about one magnetic run in fifty ended in another state."}, "notes": ["A learned potential took the relaxation's first steps, and DFT finished it. No distortion of lower symmetry was looked for, except any that an order of spins or orbitals brings, so the crystal may be unstable against one.", "The values with spin–orbit coupling rest on a further run, with no atom moved and the spins started along c. All the others leave it out.", "The hull is built from a list of measured and predicted phases of these elements, in the same method. Most of those were relaxed by a learned potential and then loosely by DFT, which in a few left the potential's cell as it was.", "In our tests the cohesive energies of 22 transition metals missed by 0.4 eV per atom on average, and a compound carries its elements' errors in proportion.", "The states at the Fermi level are averaged over about 0.1 eV.", "A label such as Ir1 counts that element's sites, in the structure's order.", "The formation energy is relative to antiferromagnetic δ-Mn (lower in r²SCAN than its usual form), fcc Rh and fcc Ir.", "Our list of phases has no other structure of this formula, so none was compared.", "r²SCAN can give a metal moments that are too large, or that the real one lacks, and can choose the wrong order."], "structure": {"cell": {"a": 3.814, "c": 15.328}, "sites": [["Mn", "2a", 0, 0, 0], ["Rh", "4e", 0, 0, 0.2495], ["Ir", "2b", 0, 0, 0.5], ["Ir", "8g", 0, 0.5, 0.1245]], "relaxed_in": "r²SCAN", "before_relaxation": {"source": "a calculated one from the Alexandria database", "space_group": "I4/mmm", "cell": {"a": 3.838, "c": 15.369}, "sites": [["Mn", "2a", 0, 0, 0], ["Rh", "4e", 0, 0, 0.2498], ["Ir", "2b", 0, 0, 0.5], ["Ir", "8g", 0, 0.5, 0.1228]]}}, "values": {"formation_energy_eV_per_atom": -0.122, "energy_above_hull_meV_per_atom": 18, "cohesive_energy_eV_per_atom": 6.34, "band_gap_eV": 0.0, "states_at_fermi_level_per_eV_per_atom": 0.98, "unenhanced_sommerfeld_coefficient_mJ_per_K2_per_mol_of_atoms": 2.31, "density_g_per_cm3": 18.2, "volume_Å3_per_atom": 13.93, "magnetic_order": "ferromagnetic", "kind_of_order_is_decided_in_this_method": true, "net_moment_μB_per_formula_unit": 1.97, "formation_energy_with_spin_orbit_eV_per_atom": -0.132, "band_gap_with_spin_orbit_eV": 0.0, "states_at_fermi_level_with_spin_orbit_per_eV_per_atom": 0.97, "dimensions_of_bonding": 3, "is_polar": false, "nearest_neighbours_Å": {"Ir–Ir": 2.7, "Mn–Ir": 2.7, "Rh–Rh": 2.7}, "neighbours": {"Mn": "12 Ir at 2.70 Å [cuboctahedron]", "Rh": "4 Rh at 2.70 Å and 8 Ir (4 at 2.70 and 4 at 2.71 Å) [cuboctahedron]", "Ir1": "4 Mn at 2.70 Å and 8 Ir at 2.70 Å [cuboctahedron]", "Ir2": "6 Ir at 2.70 Å, 2 Mn at 2.70 Å and 4 Rh (2 at 2.70 and 2 at 2.71 Å) [cuboctahedron]"}, "shortest_distances_of_other_pairs_Å": {"Mn–Mn": 3.81, "Mn–Rh": 3.82}, "lowest_mixture_of_other_formulas": [{"formula": "MnIr7", "space_group": "Fm-3m", "share_of_atoms": 0.5, "formation_energy_eV_per_atom": -0.144, "structure_is_from": "Alexandria"}, {"formula": "Rh2Ir", "space_group": "Immm", "share_of_atoms": 0.375, "formation_energy_eV_per_atom": -0.025, "structure_is_from": "Alexandria"}, {"formula": "MnIr", "space_group": "P4/mmm", "share_of_atoms": 0.125, "formation_energy_eV_per_atom": -0.471, "structure_is_by_analogy": true}], "energy_above_that_mixture_meV_per_atom": 18}, "run_times": {"relaxation_and_ground_state": ["The learned potential PET-OMat, first guess at the structure, which DFT may not use (8 atoms): 10 s on 4 vCPUs (Intel Xeon).", "r²SCAN single point, 2 runs (8 atoms, spin-polarised): 21 s (72 k-points) and 38 s (400 k-points, light settings) on 4 vCPUs (AMD EPYC).", "r²SCAN relaxation, 4 runs (spin-polarised): from 11 s (8 atoms, 400 k-points, 5 steps) to 64 s (32 atoms, 196 k-points, 4 steps) on 16 vCPUs (AMD EPYC), summing to 2.3 min.", "r²SCAN single point, 5 runs (spin-polarised): from 11 s (8 atoms, 400 k-points, light settings) to 29 s (8 atoms, 784 k-points) on 4 vCPUs (AMD EPYC), summing to 98 s.", "r²SCAN single point, 5 runs (spin-polarised): from 13 s (16 atoms, 200 k-points, light settings) to 43 s (16 atoms, 450 k-points) on 16 vCPUs (AMD EPYC), summing to 2.3 min.", "r²SCAN single point with band energies (8 atoms, 784 k-points, bands at 172 k-points, spin-polarised): 22 s on 16 vCPUs (AMD EPYC).", "r²SCAN single point with density of states (8 atoms, 243 k-points, 1,944-point k-mesh for the density of states, spin-polarised): 12 s on 16 vCPUs (AMD EPYC).", "r²SCAN+SOC single point with density of states (8 atoms, 243 k-points, 1,944-point k-mesh for the density of states): 25 s on 16 vCPUs (AMD EPYC).", "Together these used 1.7 vCPU-hours."]}}